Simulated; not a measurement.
{"formula": "YSb", "space_group": "Fm-3m", "property": "surface energy and work function", "of": {"face": "(1 1 1)", "termination": "half a plane of Y, with Sb at 1.79 Å beneath it as cut"}, "method": {"name": "r²SCAN+rVV10 on a slab", "program": "dft", "known_error": "In our r²SCAN tests, work functions were 0.2 eV too low on average and up to 0.7 (37 faces of 16 crystals), and five elements' mean surface energies within 21% of measurement; compounds' are untested."}, "notes": ["The surface stress is rough: in our test on one face of a metal, it went from 0.8 to 1.9 N/m with the mesh and the thickness.", "The cut leaves half of one plane on each side, and a face that ends in a whole plane can have very different values.", "The cut breaks 18.1 Y–Sb (3.09 Å) bonds per nm², for the two new faces together.", "The slab is bare and stoichiometric. A learned potential (PET-OMat) chose its cut and starting positions, from which r²SCAN+rVV10 relaxed it. A reconstruction may have been missed, and no other thickness was tried.", "The values leave out spin–orbit coupling."], "values": {"surface_energy_J_per_m2": 1.62, "work_function_eV": 2.31, "tensile_surface_stress_averaged_over_directions_N_per_m": -0.7, "outer_atoms_move_out_from_slab_middle_A": {"Y": -0.54}}, "structure": {"cell": {"a": 6.183}, "sites": [["Y", "4a", 0, 0, 0], ["Sb", "4b", 0.5, 0.5, 0.5]], "relaxed_in": "r²SCAN+rVV10", "starting_structure": "a measured one from the Crystallography Open Database", "slab": {"atoms": 16, "thickness_A": 14.3, "surface_cell": {"a": 4.37, "b": 7.57, "gamma": 90.0}}}, "ground_state": {"method": "r²SCAN+rVV10", "program": "dft", "energy_above_hull_meV_per_atom": 0, "magnetic_order": "none"}, "notes_on_the_results": {"notes": ["Another cut of this face gives 1.65 J/m²."]}, "run_times": {"this_property": ["The learned potential PET-OMat, first guess at the structure, which DFT may not use (2 atoms): 6 s on 4 vCPUs (Intel Xeon).", "The learned potential PET-OMat, screening and relaxations of candidate slabs, 3 runs (at most 112 atoms): from 20 s (1 face) to 31 s (8 faces) on 16 vCPUs (AMD EPYC), summing to 73 s.", "r²SCAN+rVV10 relaxation in a fixed cell, 5 runs (cell with vacuum): from 9 s (10 atoms, 81 k-points, 4 steps) to 25 s (28 atoms, 30 k-points, 4 steps) on 16 vCPUs (AMD EPYC), summing to 86 s.", "r²SCAN+rVV10 single point, 5 runs: from 23 s (10 atoms, 169 k-points, cell with vacuum) to 56 s (4 atoms, 1,890 k-points) on 4 vCPUs (AMD EPYC), summing to 3.0 min.", "r²SCAN+rVV10 single point, 4 runs (cell with vacuum): from 16 s (14 atoms, 117 k-points) to 31 s (28 atoms, 63 k-points) on 16 vCPUs (AMD EPYC), summing to 93 s.", "Together these used 80 vCPU-minutes.", "These runs were for 5 cuts of its faces together."]}}